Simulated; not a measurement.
{"title": "HF breaking the Si–O back bond of (*O)₃Si(OH), on amorphous SiO₂ with 4.1 OH per nm², at site 1", "sort": "cleavage of a back bond", "process": "chemical etching, by neutral molecules or atoms in a vacuum, with no ions, light or solvent", "equation": "(*O)₃Si(OH) + HF(g) → (*O)₂SiF(OH) + *OH", "notation": "A star marks an atom that is bound to the rest of the solid, a dot a dangling bond, and (g) one molecule or atom in the gas.", "surface": "amorphous SiO₂ with 4.1 OH per nm². The values are those of this slab's site 1 alone, and a glass's other sites can differ widely, even with the same formula.", "molecules": ["HF, hydrogen fluoride"], "series": [{"series": "A molecule breaks one of a surface atom's bonds (the proton's relay: none; the surface: amorphous SiO₂ with 4.1 OH per nm²; the site: 1; the bond: to *O (a back bond); the atom's end groups: (OH); the atom's bonds to the solid: 3)", "what_changes": "the etchant", "here": "HF"}, {"series": "A molecule breaks one of a surface atom's bonds (the etchant: HF; the surface: amorphous SiO₂ with 4.1 OH per nm²; the site: 1; the bond: to *O (a back bond); the atom's end groups: (OH); the atom's bonds to the solid: 3)", "what_changes": "the proton's relay", "here": "none"}, {"series": "A molecule breaks one of a surface atom's bonds (the etchant: HF; the proton's relay: none; the surface: amorphous SiO₂ with 4.1 OH per nm²; the site: 1; the bond: to *O (a back bond); the atom's bonds to the solid: 3)", "what_changes": "the atom's end groups", "here": "(OH)"}, {"series": "A molecule breaks one of a surface atom's bonds (the etchant: HF; the proton's relay: none; the atom's end groups: (OH); the atom's bonds to the solid: 3; the kind of bond: one to the solid)", "what_changes": "the surface and its site, and where an atom has unlike bonds the one that breaks", "here": "amorphous SiO₂ with 4.1 OH per nm²; site 1; (*O)₃Si(OH); bond to *O (a back bond)"}, {"series": "A molecule breaks one of a surface atom's bonds (the etchant: HF; the proton's relay: none; the surface: amorphous SiO₂ with 4.1 OH per nm²; the site: 1; the atom's end groups at first: (OH); the kind of bond: one to the solid; the earlier steps' gas: H₂O)", "what_changes": "the number of earlier steps on that atom", "here": "0, (*O)₃Si(OH), bond to *O (a back bond)"}], "method": {"slab": "The slab was cut from a glass that the learned potential PET-MAD-S 1.6 quenched from the melt, and that r²SCAN+rVV10 relaxed to zero stress. Its lower part is held, and the cut bonds there are capped with H or OH. That potential chose which silanols to condense, and annealed the top, and r²SCAN+rVV10 then chose among several forms. For this record DFT relaxed all but the 34 held atoms of the slab's 101 (Si₂₉H₁₂O₆₀), in a periodic cell of 12.05 by 12.04 Å at 91° (1.45 nm²) that is 25 Å high.", "dft": "Plane-wave PAW DFT, with a cutoff of 570 eV (around which the plane waves fade out), the Γ point alone, Gaussian smearing of 0.01 eV and a dipole correction. Each gas is one molecule in a box, at the same cutoff. Structures were converged on r²SCAN+rVV10's own forces, to 0.03 eV/Å unless a doubt says otherwise, by our optimiser, in which a learned potential only chooses the next point. Each energy is then a single point with a search for lower electronic states, magnetic ones included. The values in HSE06-D3(BJ), rev-vdW-DF2, RPBE and ωB97M-V are such single points on r²SCAN+rVV10's structures, and not those methods' own minima or saddles. RPBE has no dispersion term, so can put a state that dispersion binds, as it does a large adsorbed molecule, far too high.", "search": "Paths were searched with the potential PET-MAD (PET-MAD-S 1.6, learned from r²SCAN without spin), with D3(BJ) added. From 3 choices of reacting atoms it relaxed 179 poses with the bonds half made, tried to climb from 26 of them to saddles, and drove the bonds from 16 other starts, and found 38 paths, repeats included. 7 of the lowest paths were then tried in DFT. The record gives one that runs downhill from the gas if there is one, and otherwise the lowest, preferring those without side reactions. Each saddle has a negative curvature in DFT, and was followed down on both sides. A lower path, or another reaction altogether, may exist. Any barrier between the gas and the path's start wasn't searched for in DFT. Beside those counts, a second search from 40 new starts, with another learned potential, offered DFT two further paths.", "clusters": "A value “on a cluster” is the slab's in ωB97M-V, plus the named method's less ωB97M-V's on H7FO4Si2, which is cut from each structure around the reacting atoms, with H on its 5 cut bonds. A gas is its own cluster. Those runs are the DFT code's, all-electron and scalar-relativistic, with the functionals in x2c-TZVPPall with added diffuse functions, and with no counterpoise correction. CCSD(T) is on restricted Hartree–Fock orbitals, with a frozen core and frozen natural orbitals, in x2c-TZVPPall, and MP2 adds the step to x2c-QZVPPall with diffuse functions, without extrapolating. Whatever the cluster leaves out, such as most of a molecule's binding by dispersion, stays the hybrid's. As a test of the cut, the change from r²SCAN+rVV10 to ωB97M-V in the barrier differs by 0.05 eV between cluster and slab, or 4% of that value. The lowest product has a cluster of its own, around its reacting atoms and any other changed bonds, which is cut from the surface before the step too. No test of that cut is given.", "zero_point_terms": "They are harmonic, from the vibrations of 9 atoms at and around the reacting bonds, with all the others held.", "warnings": "The optimiser's points go through the program's interface for dynamics, which can warn of a trajectory's energy whenever the search jumps to an unrelated structure. A real change of electronic state at a given structure shows against its single point, and is then listed as a doubt."}, "known_errors": ["Where 17 saddles from the same search were set against experiments, mostly for small molecules on silicon and metals, r²SCAN+rVV10's energy from the gas was off by 0.38 eV on average (70% of their mean size), and too low in 16. Against seven measured activation energies of eliminations from silanes, halodisilanes and germanes in the gas, r²SCAN+rVV10 with zero-point terms was off by 0.18 eV on average (8%), and missed our mark on the changes between like reactions (0.28 eV off, or about 100% of their mean size). On those molecules ωB97M-V (7%) and CCSD(T) (5%) met our marks. The highest step of one atom's removal didn't predict the measured activation energies of eight whole etches of Si and SiO₂, and missed our mark. Three of those, all by halogens or their atoms, had a stage for which no path to a stable product was found, and the other five were off by 0.8 eV on average (about 80%).", "In a random 44 steps with a whole barrier, a harder search from another seed moved that by a mean 0.04 eV (3%), and lowered no highest saddle by over 0.05 eV, but in two it found only a barrier 0.3 or 0.5 eV (5 or 48%) higher. Of eight with a partial or stray path, it lowered one by 1.05 eV (75% of those barriers' mean). Of 11 with no barrier, it gave a saddle in one. ", "Energies are electronic ones, extrapolated to no smearing, with no zero-point, thermal or entropy terms and no spin–orbit coupling. They hold for this slab and coverage, and the slab's size wasn't varied for this case."], "doubts": ["This is one patch of 1.5 nm² of one glass, whose sites differ from each other and from other patches'. It has strained small rings, and hollows about 5 Å deep.", "Some of these results are doubtful; see the notes after them."], "reacting_bonds": {"mechanism_searched": "The reacting Si atom gains F, and the O atom from which it parts gains H.", "site_and_mechanism": "directly", "bonds_to_form": ["Si74–F102", "O77–H103"], "bonds_to_break": ["F102–H103", "Si74–O77"]}, "outcome": "One saddle was found on the path.", "values": [{"quantity": "barrier", "definition": "The energy of the saddle less that of the adsorbed complex. The path itself starts 0.59 eV above the latter, and no barrier between those two was calculated.", "eV": {"r²SCAN+rVV10": 1.38, "CCSD(T) on a cluster": 1.47, "HSE06-D3(BJ)": 1.48, "rev-vdW-DF2": 1.39, "RPBE": 1.53, "ωB97M-V": 1.38}, "agreement": "The slab's 4 methods with dispersion span 0.10 eV, or 7% of r²SCAN+rVV10's value.", "zero_point_term_to_add_eV": {"r²SCAN+rVV10": -0.08}}, {"quantity": "saddle's energy from the gas", "definition": "The energy of the saddle less that of the reactants apart. It's negative where the saddle lies below the gas's level.", "eV": {"r²SCAN+rVV10": 0.64, "CCSD(T) on a cluster": 0.87, "HSE06-D3(BJ)": 0.78, "rev-vdW-DF2": 0.69, "RPBE": 1.1, "ωB97M-V": 0.76}, "agreement": "The slab's 4 methods with dispersion agree on the sign, and span 0.14 eV, or 22% of r²SCAN+rVV10's value. RPBE, without dispersion, has the same sign as r²SCAN+rVV10.", "zero_point_term_to_add_eV": {"r²SCAN+rVV10": 0.0}}, {"quantity": "reverse barrier", "definition": "The energy of the saddle less that of the path's end.", "eV": {"r²SCAN+rVV10": 0.85, "CCSD(T) on a cluster": 0.98, "HSE06-D3(BJ)": 0.83, "rev-vdW-DF2": 0.77, "RPBE": 0.78, "ωB97M-V": 0.91}, "agreement": "The slab's 4 methods with dispersion span 0.14 eV, or 16% of r²SCAN+rVV10's value.", "zero_point_term_to_add_eV": {"r²SCAN+rVV10": -0.1}}, {"quantity": "adsorption energy", "definition": "The energy of the adsorbed complex less that of the reactants apart. It's negative where the gas binds, before it reacts. Only places near the reacting sites were searched.", "eV": {"r²SCAN+rVV10": -0.74, "CCSD(T) on a cluster": -0.6, "HSE06-D3(BJ)": -0.69, "rev-vdW-DF2": -0.7, "RPBE": -0.43}, "zero_point_term_to_add_eV": {"r²SCAN+rVV10": 0.08}}, {"quantity": "reaction energy", "definition": "The energy of the path's end less that of the reactants apart. It's negative where the step releases energy. The product is the minimum in which this path ends, and may not be the lowest.", "eV": {"r²SCAN+rVV10": -0.21, "CCSD(T) on a cluster": -0.11, "HSE06-D3(BJ)": -0.05, "rev-vdW-DF2": -0.08, "RPBE": 0.32, "ωB97M-V": -0.15}, "agreement": "The slab's 4 methods with dispersion agree on the sign, and span 0.16 eV, or 76% of r²SCAN+rVV10's value. RPBE, without dispersion, has the opposite sign to r²SCAN+rVV10.", "zero_point_term_to_add_eV": {"r²SCAN+rVV10": 0.1}}, {"quantity": "reaction energy to the lowest product found", "definition": "The same equation's energy, to the lowest product found, which another step's search on this surface had reached, and DFT relaxed again here. No path to that product was calculated. This case's series take this value. Its route or site: directly. In it Si74 is bonded to F102, O77, O63 and O98; O78 is bonded to H103 and Si71; F102 is bonded to Si74; H103 is bonded to O78.", "eV": {"r²SCAN+rVV10": -1.66, "CCSD(T) on a cluster": -1.56, "HSE06-D3(BJ)": -1.61, "rev-vdW-DF2": -1.58, "RPBE": -1.48, "ωB97M-V": -1.59}, "agreement": "The slab's 4 methods with dispersion agree on the sign, and span 0.08 eV, or 5% of r²SCAN+rVV10's value. RPBE, without dispersion, has the same sign as r²SCAN+rVV10."}], "rate_constants": {"about": "log₁₀ of rates in s⁻¹ over one saddle at one site, by harmonic transition-state theory. Each takes its method's energies, and r²SCAN+rVV10's quantum vibrations of the atoms that the zero-point terms cover, with those under 50 cm⁻¹ raised to that. The spread is that of the methods with dispersion. It isn't the whole error, since tunnelling, other paths, anharmonic motion and the other atoms' entropy are left out. None is given where a barrier is too low for the theory, or from a molecule that the method binds by under 3kT. They haven't been checked against measurements, and aren't rates of growth or etching.", "tables": [{"of": "From the gas over the saddle. It's for a free site and an ideal gas at 1 Torr, and holds while adsorbed molecules mostly desorb again. None is given where they would mostly fill the site.", "rates": [{"celsius": 25, "log10_per_second": {"r²SCAN+rVV10": null, "CCSD(T) on a cluster": -12.1, "HSE06-D3(BJ)": null, "rev-vdW-DF2": null, "RPBE": -15.9, "ωB97M-V": -10.2}}, {"celsius": 250, "log10_per_second": {"r²SCAN+rVV10": -3.7, "CCSD(T) on a cluster": -6.0, "HSE06-D3(BJ)": -5.1, "rev-vdW-DF2": -4.2, "RPBE": -8.2, "ωB97M-V": -4.9}, "spread_in_decades": 2.3}, {"celsius": 600, "log10_per_second": {"r²SCAN+rVV10": -1.3, "CCSD(T) on a cluster": -2.6, "HSE06-D3(BJ)": -2.1, "rev-vdW-DF2": -1.6, "RPBE": -3.9, "ωB97M-V": -2.0}, "spread_in_decades": 1.3}]}, {"of": "From the adsorbed complex over the saddle. The molecule can desorb instead, so this doesn't rank gases by how readily they react.", "rates": [{"celsius": 25, "log10_per_second": {"r²SCAN+rVV10": -9.6, "CCSD(T) on a cluster": -11.2, "HSE06-D3(BJ)": -11.2, "rev-vdW-DF2": -9.7, "RPBE": -12.2, "ωB97M-V": -9.7}, "spread_in_decades": 1.6}, {"celsius": 250, "log10_per_second": {"r²SCAN+rVV10": 0.0, "CCSD(T) on a cluster": -0.9, "HSE06-D3(BJ)": -1.0, "rev-vdW-DF2": -0.1, "RPBE": -1.5, "ωB97M-V": -0.1}, "spread_in_decades": 1.0}, {"celsius": 600, "log10_per_second": {"r²SCAN+rVV10": 5.1, "CCSD(T) on a cluster": 4.6, "HSE06-D3(BJ)": 4.5, "rev-vdW-DF2": 5.1, "RPBE": 4.2, "ωB97M-V": 5.1}, "spread_in_decades": 0.6}]}, {"of": "Backwards from the path's end over the saddle.", "rates": [{"celsius": 25, "log10_per_second": {"r²SCAN+rVV10": -0.2, "CCSD(T) on a cluster": -2.5, "HSE06-D3(BJ)": 0.1, "rev-vdW-DF2": 1.2, "RPBE": 0.9, "ωB97M-V": -1.2}, "spread_in_decades": 3.7}, {"celsius": 250, "log10_per_second": {"r²SCAN+rVV10": 5.3, "CCSD(T) on a cluster": 4.0, "HSE06-D3(BJ)": 5.4, "rev-vdW-DF2": 6.0, "RPBE": 5.9, "ωB97M-V": 4.7}, "spread_in_decades": 2.0}, {"celsius": 600, "log10_per_second": {"r²SCAN+rVV10": 8.2, "CCSD(T) on a cluster": 7.4, "HSE06-D3(BJ)": 8.3, "rev-vdW-DF2": 8.6, "RPBE": 8.5, "ωB97M-V": 7.8}, "spread_in_decades": 1.2}]}]}, "states": {"about": "All of these are r²SCAN+rVV10's, unless a key names another method. An atom's number is its place in the cell, and a bonded neighbour is any atom within about 1.3 times the sum of the covalent radii, which at a saddle can be a mere contact. Energies count from the surface before the step, with any arriving gas far away. An imaginary wavenumber is from DFT's curvature along a direction that the optimiser's model gave, so its size is a lower limit. Stiff vibrations are the harmonic ones above 1300 cm⁻¹, of the atoms around the reacting bonds alone. A slab's gap and edges are those of the whole thin slab at its k-points, surface states and underside included, so they aren't the material's own. Where a molecule has no bound empty level, its LUMO is a state of its box. The dipole is the whole cell's, and is positive where its positive end is on top.", "in_order": [{"state": "the surface before the step", "is": "a minimum", "lengths_Å": {"Si74–O77": 1.61}, "stiff_vibrations_per_cm": [3475], "bonded_neighbours_Å": {"Si74": "O98 1.59, O77 1.61, O78 1.64, O63 1.65", "O77": "Si69 1.60, Si74 1.61"}, "bader_charges_e": {"Si74": 3.35, "O77": -1.67}, "gap_eV": {"r²SCAN+rVV10": 6.22, "HSE06-D3(BJ)": 7.34}, "band_edges_from_the_vacuum_eV": {"r²SCAN+rVV10": {"highest_filled": -8.15, "lowest_empty": -1.93}, "HSE06-D3(BJ)": {"highest_filled": -9.09, "lowest_empty": -1.75}}, "dipole_e_Å": -0.49, "angles_deg": {"Si74–O77–Si69": 132}}, {"state": "the arriving gas", "is": "a molecule of HF", "lengths_Å": {"F102–H103": 0.92}, "stiff_vibrations_per_cm": [4095], "bonded_neighbours_Å": {"F102": "H103 0.92", "H103": "F102 0.92"}, "bader_charges_e": {"F102": -0.72, "H103": 0.72}, "homo_lumo_gap_eV": {"r²SCAN+rVV10": 9.73, "HSE06-D3(BJ)": 10.74}}, {"state": "the adsorbed complex", "is": "a minimum off the path, the lowest that was found with the gas whole, which may lie at another site", "energy_eV": -0.74, "lengths_Å": {"F102–H103": 0.98, "H103–O98": 1.5, "F102–H101": 1.84}, "stiff_vibrations_per_cm": [2808, 3049], "bonded_neighbours_Å": {"O98": "H99 1.00, Si74 1.62", "H101": "O100 0.97", "F102": "H103 0.98", "H103": "F102 0.98"}, "bader_charges_e": {"O98": -1.49, "H101": 0.65, "F102": -0.78, "H103": 0.73, "sum over the atoms from the gas": -0.05}, "gap_eV": {"r²SCAN+rVV10": 6.37, "HSE06-D3(BJ)": 7.51}, "dipole_e_Å": -0.53}, {"state": "the path's start", "is": "a minimum", "energy_eV": -0.15, "lengths_Å": {"Si74–F102": 3.06, "O77–H103": 1.89, "F102–H103": 0.93, "Si74–O77": 1.64}}, {"state": "the saddle", "is": "a saddle", "energy_eV": 0.64, "lengths_Å": {"Si74–F102": 1.96, "O77–H103": 1.14, "F102–H103": 1.23, "Si74–O77": 1.74}, "angles_deg": {"H103–F102–Si74": 74, "O77–Si74–F102": 71, "F102–H103–O77": 130, "Si74–O77–H103": 85}, "imaginary_wavenumber_per_cm": 776, "stiff_vibrations_per_cm": [1992, 3448], "bonded_neighbours_Å": {"Si74": "O98 1.62, O63 1.64, O78 1.68, O77 1.74, F102 1.96", "O77": "H103 1.14, Si69 1.66, Si74 1.74", "F102": "H103 1.23, Si74 1.96", "H103": "O77 1.14, F102 1.23"}, "bader_charges_e": {"Si74": 3.34, "O77": -1.59, "F102": -0.8, "H103": 0.69, "sum over the atoms from the gas": -0.11}, "gap_eV": {"r²SCAN+rVV10": 6.37, "HSE06-D3(BJ)": 7.51}, "dipole_e_Å": -0.56}, {"state": "the path's end", "is": "a minimum", "energy_eV": -0.21, "lengths_Å": {"Si74–F102": 1.59, "O77–H103": 0.96, "F102–H103": 2.17, "Si74–O77": 2.69}, "stiff_vibrations_per_cm": [3405, 3867], "bonded_neighbours_Å": {"Si74": "F102 1.59, O63 1.63, O98 1.63, O78 1.65", "O77": "H103 0.96, Si69 1.61", "F102": "Si74 1.59", "H103": "O77 0.96"}, "bader_charges_e": {"Si74": 3.35, "O77": -1.45, "F102": -0.87, "H103": 0.63, "sum over the atoms from the gas": -0.24}, "gap_eV": {"r²SCAN+rVV10": 6.43, "HSE06-D3(BJ)": 7.56}, "dipole_e_Å": -0.26}]}, "structures": {"about": "Positions in Å of the reacting groups and the atoms that hold them, with the vacuum along +z. The minima and saddles are r²SCAN+rVV10's. The slab is periodic in its plane, so two bonded atoms may be printed a cell apart.", "the path's start": "O63 7.18 2.72 13.50; Si69 6.08 -0.66 14.43; Si74 7.54 1.79 14.80; O77 6.22 0.85 15.05; O78 8.67 0.63 14.57; O98 8.05 2.63 16.06; F102 5.00 3.13 15.85; H103 5.09 2.22 15.69", "the saddle": "O63 7.15 2.70 13.47; Si69 6.14 -0.72 14.43; Si74 7.56 1.92 14.86; O77 6.29 0.77 15.16; O78 8.58 0.64 14.47; O98 8.59 2.64 15.89; F102 6.06 2.83 15.73; H103 5.70 1.66 15.56", "the path's end": "O63 7.31 2.91 13.56; Si69 6.01 -0.66 14.32; Si74 8.06 2.44 14.92; O77 5.87 0.92 14.64; O78 8.79 0.96 14.87; O98 9.28 3.45 15.34; F102 7.07 2.53 16.16; H103 5.51 1.19 15.48"}, "notes_on_the_results": {"doubts": ["The path's start lies 0.59 eV above the adsorbed complex. No path up to it was converged, so a higher saddle may lie there."]}, "run_times": ["search for the lowest product with the learned potential PET-MAD and D3(BJ) (103 atoms): 666 s on 16 vCPUs (AMD EPYC).", "search for the step's paths with the learned potential PET-MAD and D3(BJ) (103 atoms): 3,880 s on 16 vCPUs (AMD EPYC).", "starts for a second search with the learned potential PET-MAD and D3(BJ) (103 atoms): 434 s on 8 vCPUs (AMD EPYC).", "searches for saddles and their ends with a learned potential, and not DFT (103 atoms): 78 s on one shared H100.", "single points on a second search's paths with the learned potential PET-MAD and D3(BJ) (103 atoms): 100 s on 4 vCPUs (AMD EPYC).", "r²SCAN+rVV10 relaxation, with the learned potential PET-MAD choosing the steps, 6 runs (101 to 103 atoms): 50 to 142 s each on 16 vCPUs (AMD EPYC, Intel Xeon).", "r²SCAN+rVV10 single point, with a search for lower electronic states, 9 runs (101 to 103 atoms): 53 to 72 s each on 16 vCPUs (AMD EPYC, Intel Xeon).", "r²SCAN+rVV10 relaxation of a molecule in the DFT code, with the learned potential PET-MAD choosing the steps (2 atoms): 11 s on 8 vCPUs (AMD EPYC).", "r²SCAN+rVV10 single point of a molecule in the DFT code, with a search for lower electronic states (2 atoms): 17 s on 8 vCPUs (AMD EPYC).", "r²SCAN+rVV10 search for saddles and their ends in the DFT code, with the learned potential PET-MAD choosing the steps (103 atoms): 1,073 s on 16 vCPUs (AMD EPYC).", "rev-vdW-DF2 single point, with a search for lower electronic states, 2 runs (101 to 103 atoms): 38 to 45 s each on 16 vCPUs (AMD EPYC, Intel Xeon).", "RPBE single point, with a search for lower electronic states, 2 runs (101 to 103 atoms): 25 to 33 s each on 16 vCPUs (AMD EPYC, Intel Xeon).", "HSE06-D3(BJ) single point, with a search for lower electronic states (103 atoms): 15 s on one H100.", "ωB97M-V single point, with a search for lower electronic states (103 atoms): 27 s on one H100.", "rev-vdW-DF2 single point of a molecule in the DFT code, with a search for lower electronic states (2 atoms): 9 s on 8 vCPUs (AMD EPYC).", "RPBE single point of a molecule in the DFT code, with a search for lower electronic states (2 atoms): 6 s on 8 vCPUs (AMD EPYC).", "HSE06-D3(BJ) single point of a molecule in the DFT code, with a search for lower electronic states (2 atoms): 12 s on 8 vCPUs (AMD EPYC).", "ωB97M-V single point of a molecule in the DFT code, with a search for lower electronic states (2 atoms): 30 s on 8 vCPUs (AMD EPYC).", "HSE06-D3(BJ) single point, with a search for lower electronic states (101 atoms): 164 s on 16 vCPUs (AMD EPYC).", "ωB97M-V single point, with a search for lower electronic states (101 atoms): 512 s on 16 vCPUs (AMD EPYC).", "rev-vdW-DF2 single points on 3 structures in the DFT code, with a search for lower electronic states (103 atoms): 101 s on 16 vCPUs (AMD EPYC).", "RPBE single points on 3 structures in the DFT code, with a search for lower electronic states (103 atoms): 71 s on 16 vCPUs (AMD EPYC).", "HSE06-D3(BJ) single points on 3 structures in the DFT code, with a search for lower electronic states (103 atoms): 536 s on 16 vCPUs (AMD EPYC).", "ωB97M-V single points on 3 structures in the DFT code, with a search for lower electronic states (103 atoms): 1,134 s on 16 vCPUs (AMD EPYC).", "r²SCAN+rVV10 force constants by finite differences in the DFT code, 4 runs (101 to 103 atoms): 328 to 508 s each on 16 vCPUs (AMD EPYC).", "r²SCAN+rVV10 force constants by finite differences in the DFT code (2 atoms): 25 s on 8 vCPUs (AMD EPYC).", "single points of a molecule or a capped cluster in HSE06-D3(BJ), ωB97M-V, r²SCAN+rVV10, in a triple-zeta basis, in the DFT code, 7 runs (2 to 14 atoms): 3 to 13 s each on 8 vCPUs (AMD EPYC, AMD EPYC 9755).", "CCSD(T) of a molecule or a capped cluster in a triple-zeta basis, with MP2 in a quadruple-zeta one, in the DFT code, 6 runs (12 to 14 atoms): 21 to 38 s each on 16 vCPUs (AMD EPYC, AMD EPYC 9755).", "CCSD(T) of a molecule or a capped cluster in a triple-zeta basis, with MP2 in a quadruple-zeta one, in the DFT code (2 atoms): 4 s on 8 vCPUs (AMD EPYC)."]}